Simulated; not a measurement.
{"formula": "V2O3F3", "space_group": "P1", "property": "electric field gradients and quadrupole couplings", "method": {"name": "r²SCAN+U (U = 1 eV on V)", "program": "dft", "known_error": "In our tests on 74 crystals, none a known magnet or with a U, 83 quadrupole couplings lay typically 10% from the measured ones, but small ones can be far off, and in four salts with nearly degenerate d orbitals Fe's Mössbauer splittings were mostly 1.6 to 3 times too large."}, "notes": ["The gradients are for atoms at rest. Vzz is the tensor's principal value of largest size. A coupling is the size of eQVzz/h, for the isotope's tabulated quadrupole moment Q (Stone, IAEA, INDC(NDS)-0833, 2021). A site's number counts its element's sites in the structure's order.", "The gradients are those of the magnetic state, whose order, uneven filling of the orbitals or slight distortion can give a site a gradient or an asymmetry that the structure's symmetry forbids. Where it makes a site's atoms differ, the largest is given. An NQR line leaves out the hyperfine field of that order, which would split it.", "The remaining notes are on the crystal's structure and ground state.", "r²SCAN+U can choose the wrong magnetic order, or give one to a crystal that really has none.", "A U can give moments to a compound with one d electron that really has none, as it does the metal SrVO₃, and VO₂, whose ions really pair."], "caution": "Some of these results are doubtful; see the notes after them.", "values": {"sites": {"V1": {"Vzz_1e21_V_per_m2": -4.08, "asymmetry": 0.31, "Vzz_axis": "at 86° to its shortest bond (to O)", "isotope": "51V", "quadrupole_coupling_size_MHz": 5.13, "highest_NQR_line_MHz": 1.09}, "V2": {"Vzz_1e21_V_per_m2": 3.44, "asymmetry": 0.21, "Vzz_axis": "at 89° to its shortest bond (to O)", "isotope": "51V", "quadrupole_coupling_size_MHz": 4.33, "highest_NQR_line_MHz": 0.923}, "V3": {"Vzz_1e21_V_per_m2": -6.85, "asymmetry": 0.97, "isotope": "51V", "quadrupole_coupling_size_MHz": 8.61, "highest_NQR_line_MHz": 1.66}, "V4": {"Vzz_1e21_V_per_m2": -5.96, "asymmetry": 0.54, "Vzz_axis": "at 26° to its shortest bond (to O)", "isotope": "51V", "quadrupole_coupling_size_MHz": 7.49, "highest_NQR_line_MHz": 1.56}, "V5": {"Vzz_1e21_V_per_m2": -3.32, "asymmetry": 0.26, "Vzz_axis": "at 88° to its shortest bond (to O)", "isotope": "51V", "quadrupole_coupling_size_MHz": 4.17, "highest_NQR_line_MHz": 0.888}, "V6": {"Vzz_1e21_V_per_m2": -5.38, "asymmetry": 0.73, "Vzz_axis": "at 33° to its shortest bond (to O)", "isotope": "51V", "quadrupole_coupling_size_MHz": 6.77, "highest_NQR_line_MHz": 1.37}, "O1": {"Vzz_1e21_V_per_m2": -3.51, "asymmetry": 0.48, "isotope": "17O", "quadrupole_coupling_size_MHz": 2.17, "highest_NQR_line_MHz": 0.625}, "O2": {"Vzz_1e21_V_per_m2": -5.13, "asymmetry": 0.15, "isotope": "17O", "quadrupole_coupling_size_MHz": 3.17, "highest_NQR_line_MHz": 0.948}, "O3": {"Vzz_1e21_V_per_m2": -1.03, "asymmetry": 0.75, "isotope": "17O", "quadrupole_coupling_size_MHz": 0.638, "highest_NQR_line_MHz": 0.176}, "O4": {"Vzz_1e21_V_per_m2": -3.44, "asymmetry": 0.42, "isotope": "17O", "quadrupole_coupling_size_MHz": 2.13, "highest_NQR_line_MHz": 0.618}, "O5": {"Vzz_1e21_V_per_m2": -4.28, "asymmetry": 0.65, "isotope": "17O", "quadrupole_coupling_size_MHz": 2.65, "highest_NQR_line_MHz": 0.743}, "O6": {"Vzz_1e21_V_per_m2": -5.34, "asymmetry": 0.08, "isotope": "17O", "quadrupole_coupling_size_MHz": 3.3, "highest_NQR_line_MHz": 0.99}, "O7": {"Vzz_1e21_V_per_m2": -0.87, "asymmetry": 0.94, "isotope": "17O", "quadrupole_coupling_size_MHz": 0.536, "highest_NQR_line_MHz": 0.143}, "O8": {"Vzz_1e21_V_per_m2": -1.17, "asymmetry": 0.61, "isotope": "17O", "quadrupole_coupling_size_MHz": 0.722, "highest_NQR_line_MHz": 0.204}, "O9": {"Vzz_1e21_V_per_m2": -3.29, "asymmetry": 0.42, "isotope": "17O", "quadrupole_coupling_size_MHz": 2.04, "highest_NQR_line_MHz": 0.591}, "F1": {"Vzz_1e21_V_per_m2": 11.8, "asymmetry": 0.2}, "F2": {"Vzz_1e21_V_per_m2": 12.8, "asymmetry": 0.22}, "F3": {"Vzz_1e21_V_per_m2": 9.55, "asymmetry": 0.12}, "F4": {"Vzz_1e21_V_per_m2": 11.9, "asymmetry": 0.34}, "F5": {"Vzz_1e21_V_per_m2": 12.3, "asymmetry": 0.08}, "F6": {"Vzz_1e21_V_per_m2": 13.8, "asymmetry": 0.09}, "F7": {"Vzz_1e21_V_per_m2": 11.1, "asymmetry": 0.13}, "F8": {"Vzz_1e21_V_per_m2": 12.4, "asymmetry": 0.11}, "F9": {"Vzz_1e21_V_per_m2": 12.0, "asymmetry": 0.29}}}, "structure": {"cell": {"a": 5.136, "b": 5.149, "c": 12.958, "alpha": 89.13, "beta": 89.32, "gamma": 60.34}, "sites": [["V", "1a", 0, 0, 0], ["V", "1a", 0.0131, 0.9736, 0.5115], ["V", "1a", 0.3123, 0.3375, 0.8409], ["V", "1a", 0.4113, 0.3154, 0.3389], ["V", "1a", 0.6719, 0.6546, 0.6654], ["V", "1a", 0.723, 0.6787, 0.1762], ["O", "1a", 0.0484, 0.5409, 0.7599], ["O", "1a", 0.1428, 0.2282, 0.9272], ["O", "1a", 0.3833, 0.7388, 0.5923], ["O", "1a", 0.4538, 0.5311, 0.2564], ["O", "1a", 0.6006, 0.9645, 0.2567], ["O", "1a", 0.6973, 0.2147, 0.4189], ["O", "1a", 0.7212, 0.0711, 0.9272], ["O", "1a", 0.8149, 0.8816, 0.5907], ["O", "1a", 0.9452, 0.7305, 0.0968], ["F", "1a", 0.0202, 0.3947, 0.2618], ["F", "1a", 0.1168, 0.6284, 0.4223], ["F", "1a", 0.2706, 0.0569, 0.4228], ["F", "1a", 0.2995, 0.6462, 0.9212], ["F", "1a", 0.3893, 0.8583, 0.0908], ["F", "1a", 0.4666, 0.9729, 0.765], ["F", "1a", 0.6256, 0.3854, 0.7598], ["F", "1a", 0.804, 0.3021, 0.0998], ["F", "1a", 0.9623, 0.3122, 0.5896]], "relaxed_in": "r²SCAN+U (U = 1 eV on V)", "starting_structure": "a calculated one from the Materials Project"}, "ground_state": {"method": "r²SCAN+U", "program": "dft", "energy_above_hull_meV_per_atom": 13, "magnetic_order": "antiferromagnetic"}, "notes_on_the_results": {"notes": ["By Löwdin's projections, V3's d orbitals hold 3.11 electrons, and dxy + dx²−y² − (dxz + dyz)/2 − dz² is −0.23, with z along the axis of Vzz; V4's d orbitals hold 3.13 electrons, and dxy + dx²−y² − (dxz + dyz)/2 − dz² is −0.23, with z along the axis of Vzz; V6's d orbitals hold 3.08 electrons, and dxy + dx²−y² − (dxz + dyz)/2 − dz² is −0.22, with z along the axis of Vzz. These counts move charge from anions to cations, so they compare only between sites with like neighbours, and to about 0.03 electron. A positive imbalance makes Vzz more positive, but uneven p orbitals, which aren't counted, often outweigh it.", "Where the asymmetry is near 1, Vzz's sign and axis say little.", "The remaining notes are on the crystal's structure and ground state.", "Another structure of this formula, one built by analogy in space group P-1, is large and not calculated here, and lies about 7 meV per atom below the crystal by learned potentials' estimate. The estimate rests on a structure that a learned potential relaxed, and DFT didn't.", "The electrons with a U may settle in several states, and this is the lowest that a search found in this cell."]}, "run_times": {"this_property": ["r²SCAN+U single point with electric field gradients (48 atoms, 96 k-points, spin-polarised): 6.4 min on 16 vCPUs (AMD EPYC).", "r²SCAN+U single point (48 atoms, 96 k-points, spin-polarised): 8.4 min on 16 vCPUs (Intel Xeon).", "Together these used 4.0 vCPU-hours."]}}